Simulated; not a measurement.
{"material": "amorphous Sn₀.₈Zr₀.₂O₂ on 4H-SiC", "family": "amorphous insulators on GaN and silicon carbide", "design": {"channel": "4H-SiC", "host": "Sn", "guest": "Zr", "share": 0.2, "nitrogen": 0}, "what": "one cell of amorphous Sn₀.₈Zr₀.₂O₂", "formula": "Sn28Zr7O70", "method": "Quenched from the melt with the learned potential PET-MAD, which also gave the vibrations, and relaxed with its cell in r²SCAN (our DFT code). The gap with vibrations is from one snapshot, so its difference from the gap at rest is noisy. A gap is at Γ. It passes over one filled level for every 20 anions, and up to as many empty ones that are spread over fewer than ten atoms. The optical permittivity is from r²SCAN in VASP.", "check_against_measurements": {"summary": "Barriers for holes were compared with 18 photoemission values from three groups, mostly of simple oxides on GaN. A change of insulator within one group's values was 0.63 eV off, against 1.03 eV for predicting no change, but among the metal oxides alone it was hardly better than predicting no change. Barriers for electrons failed the same check (1.6 eV off, no better than no change), and oxynitrides, the interface's own dipole and the other properties are unchecked.", "properties": {"barrier for holes": {"bar": "missed, with an error in a change of 0.63 eV, where 0.5 was allowed and predicting no change gives 1.03", "least_change_taken_as_resolved": "0.65 eV"}}, "failed": {"barrier for electrons": "an error in a change of 1.63 eV, against a bar of 0.50 and 1.60 for predicting no change"}}, "known_limit": "Against 12 measured cases on GaN and SiC, ten of this method's conduction edges were within about 0.8 eV, as often high as low. MgO's was about 3 eV too low, and that of an oxide of Al and Ti 1.5 eV too high. So a change in the barrier for electrons between insulators was no better than predicting none.", "caveats": ["By our own rule, a cell is partly crystallised if its cations' strongest Bragg peak is over half a perfect crystal's. Glassy ones have 0.15 to 0.4 of it, and some lie between.", "The hybrid's gaps of these glasses can miss those of real films by about 2 eV either way. Silica's is 9.9 eV against a measured 8.9 (Afanas'ev and Stesmans, 2000), and MgO's barriers on GaN are 2.3 eV for holes and 0.1 for electrons, against a measured 1.2 and 2.8 (Supardan and colleagues, 2019)."], "quench_ps": 13.8, "partly_crystallised": false, "density_g_cm3": 6.194, "optical_permittivity_zz": 4.239, "gap_ev": {"r2scan": 1.932, "hse06": 2.931, "dielectric_dependent_pbe0": 3.536, "dielectric_dependent_pbe0_with_vibrations": 3.395}, "cations": {"Sn": {"anions_around": 5.75, "median_bond_angstrom": 2.062}, "Zr": {"anions_around": 7.0, "median_bond_angstrom": 2.151}}, "largest_force_left_ev_angstrom": 0.025, "structure_from_learned_potential": {"lattice_angstrom": [[11.081, 0.0, 0.0], [0.0, 11.081, 0.0], [0.0, 0.0, 11.081]], "sites_fractional": [["O", 0.0336, 0.219, 0.0627], ["Sn", 0.2563, 0.9456, 0.4974], ["Sn", 0.9362, 0.6777, 0.561], ["O", 0.7995, 0.983, 0.4494], ["Sn", 0.0252, 0.1318, 0.6635], ["O", 0.5437, 0.7058, 0.8322], ["O", 0.5104, 0.6962, 0.1061], ["Sn", 0.0472, 0.1637, 0.2353], ["O", 0.6085, 0.127, 0.4491], ["O", 0.4281, 0.917, 0.5684], ["Sn", 0.9855, 0.3541, 0.4307], ["O", 0.8401, 0.0097, 0.9265], ["O", 0.9867, 0.7548, 0.2345], ["Sn", 0.4948, 0.1249, 0.3021], ["O", 0.5794, 0.8756, 0.3842], ["O", 0.3485, 0.0356, 0.3671], ["O", 0.8963, 0.0074, 0.6901], ["O", 0.6274, 0.0336, 0.7108], ["O", 0.7075, 0.8558, 0.1394], ["Sn", 0.6348, 0.7757, 0.9934], ["O", 0.4134, 0.5009, 0.1774], ["O", 0.9046, 0.2675, 0.2807], ["Sn", 0.3295, 0.6621, 0.1508], ["O", 0.1572, 0.2468, 0.6516], ["O", 0.4529, 0.9776, 0.1723], ["O", 0.5792, 0.454, 0.566], ["O", 0.9804, 0.3979, 0.6044], ["Zr", 0.7998, 0.3912, 0.6691], ["O", 0.6102, 0.8026, 0.6138], ["O", 0.7889, 0.2627, 0.9785], ["O", 0.427, 0.6417, 0.6145], ["Sn", 0.386, 0.4142, 0.9732], ["Zr", 0.962, 0.8769, 0.3633], ["Zr", 0.4619, 0.7471, 0.4598], ["O", 0.0787, 0.5808, 0.5066], ["O", 0.1984, 0.0966, 0.1685], ["O", 0.1129, 0.1061, 0.8482], ["O", 0.931, 0.0352, 0.2705], ["Zr", 0.8553, 0.6037, 0.8985], ["O", 0.9326, 0.4574, 0.8109], ["Sn", 0.9933, 0.5886, 0.1776], ["O", 0.1478, 0.9312, 0.3479], ["O", 0.5414, 0.9124, 0.9253], ["O", 0.2683, 0.3345, 0.0947], ["O", 0.7028, 0.6029, 0.0029], ["O", 0.7907, 0.7793, 0.8992], ["Sn", 0.9151, 0.8836, 0.82], ["Sn", 0.2005, 0.1925, 0.9889], ["O", 0.4602, 0.4216, 0.8016], ["O", 0.1665, 0.0019, 0.6381], ["Sn", 0.4665, 0.0552, 0.009], ["Sn", 0.2313, 0.9761, 0.8115], ["O", 0.6723, 0.2655, 0.7311], ["O", 0.6633, 0.3914, 0.2457], ["Sn", 0.1809, 0.7027, 0.9009], ["Zr", 0.4916, 0.2104, 0.7588], ["O", 0.1756, 0.5541, 0.2072], ["Sn", 0.6965, 0.7711, 0.2916], ["O", 0.0253, 0.6525, 0.9852], ["O", 0.8238, 0.7482, 0.4186], ["Sn", 0.123, 0.4067, 0.7228], ["Zr", 0.7396, 0.5013, 0.388], ["O", 0.2735, 0.7652, 0.5008], ["O", 0.238, 0.8003, 0.0804], ["O", 0.4092, 0.2936, 0.3511], ["Sn", 0.5505, 0.5591, 0.7241], ["Sn", 0.2411, 0.6078, 0.5747], ["O", 0.3629, 0.2418, 0.9034], ["O", 0.0913, 0.86, 0.8602], ["Sn", 0.7583, 0.1277, 0.8257], ["O", 0.3114, 0.8122, 0.802], ["O", 0.02, 0.8317, 0.5264], ["Sn", 0.9513, 0.3348, 0.9513], ["Sn", 0.2782, 0.9327, 0.2133], ["O", 0.2798, 0.4389, 0.6267], ["Sn", 0.641, 0.9675, 0.5374], ["Sn", 0.4182, 0.3814, 0.5143], ["Sn", 0.654, 0.2613, 0.0983], ["O", 0.9265, 0.5006, 0.3355], ["O", 0.5639, 0.4038, 0.0208], ["O", 0.4258, 0.2288, 0.6022], ["O", 0.1622, 0.5936, 0.7496], ["Sn", 0.7971, 0.1501, 0.3765], ["O", 0.7205, 0.5226, 0.7735], ["O", 0.1297, 0.3545, 0.8974], ["Sn", 0.28, 0.4054, 0.2662], ["O", 0.4799, 0.201, 0.1317], ["O", 0.97, 0.1714, 0.4875], ["O", 0.331, 0.5135, 0.4154], ["O", 0.9066, 0.4764, 0.0596], ["Sn", 0.4903, 0.8663, 0.7483], ["O", 0.4047, 0.0386, 0.7795], ["O", 0.8065, 0.5506, 0.5543], ["O", 0.5979, 0.154, 0.9331], ["O", 0.3599, 0.7749, 0.2918], ["O", 0.5863, 0.6305, 0.3649], ["O", 0.136, 0.3073, 0.331], ["O", 0.2908, 0.0243, 0.9844], ["Zr", 0.6048, 0.5377, 0.1439], ["O", 0.7609, 0.6086, 0.2272], ["O", 0.7887, 0.3312, 0.4737], ["O", 0.6795, 0.1389, 0.2313], ["O", 0.3058, 0.5845, 0.9758], ["O", 0.9219, 0.7114, 0.7384], ["O", 0.9029, 0.2369, 0.7702]]}, "structure_after_r2scan": {"lattice_angstrom": [[10.825, -0.095, -0.109], [-0.095, 11.461, -0.294], [-0.109, -0.294, 10.99]], "sites_fractional": [["O", 0.0381, 0.2239, 0.0572], ["Sn", 0.2653, 0.9337, 0.4951], ["Sn", 0.9372, 0.6821, 0.5617], ["O", 0.7974, 0.9714, 0.4412], ["Sn", 0.0282, 0.1314, 0.6648], ["O", 0.5387, 0.7042, 0.8385], ["O", 0.5097, 0.6913, 0.107], ["Sn", 0.0449, 0.1618, 0.2252], ["O", 0.6112, 0.1114, 0.4416], ["O", 0.4401, 0.8995, 0.5685], ["Sn", 0.9786, 0.3408, 0.4328], ["O", 0.832, 0.0164, 0.921], ["O", 0.9825, 0.7475, 0.2393], ["Sn", 0.4901, 0.1285, 0.2991], ["O", 0.5835, 0.8459, 0.4027], ["O", 0.3538, 0.031, 0.3719], ["O", 0.9004, 0.0076, 0.6877], ["O", 0.6347, 0.0758, 0.6974], ["O", 0.7124, 0.8471, 0.1568], ["Sn", 0.6361, 0.774, 0.0019], ["O", 0.4081, 0.5061, 0.1739], ["O", 0.8973, 0.2529, 0.2795], ["Sn", 0.3217, 0.6596, 0.1442], ["O", 0.1525, 0.2527, 0.6468], ["O", 0.4542, 0.9777, 0.1698], ["O", 0.5769, 0.4543, 0.5654], ["O", 0.9799, 0.4071, 0.6018], ["Zr", 0.7948, 0.399, 0.6696], ["O", 0.6514, 0.8401, 0.6643], ["O", 0.7939, 0.2668, 0.986], ["O", 0.4333, 0.6493, 0.6148], ["Sn", 0.3742, 0.4179, 0.9649], ["Zr", 0.9645, 0.8751, 0.3679], ["Zr", 0.4518, 0.7267, 0.4421], ["O", 0.0758, 0.5883, 0.4977], ["O", 0.1991, 0.0923, 0.1707], ["O", 0.1167, 0.1082, 0.8405], ["O", 0.9386, 0.0293, 0.2705], ["Zr", 0.8617, 0.6128, 0.9006], ["O", 0.9338, 0.4593, 0.8134], ["Sn", 0.9794, 0.5794, 0.2046], ["O", 0.153, 0.9199, 0.345], ["O", 0.5503, 0.9088, 0.931], ["O", 0.27, 0.335, 0.0933], ["O", 0.7071, 0.6073, 0.0087], ["O", 0.7976, 0.7836, 0.9148], ["Sn", 0.9031, 0.8883, 0.8162], ["Sn", 0.2067, 0.1941, 0.984], ["O", 0.4472, 0.4328, 0.7973], ["O", 0.1802, 0.01, 0.6312], ["Sn", 0.4716, 0.0496, 0.0056], ["Sn", 0.2305, 0.9745, 0.8059], ["O", 0.6715, 0.288, 0.7495], ["O", 0.6582, 0.3901, 0.2383], ["Sn", 0.179, 0.7135, 0.8959], ["Zr", 0.4964, 0.2058, 0.7545], ["O", 0.1695, 0.5532, 0.2103], ["Sn", 0.702, 0.7557, 0.2983], ["O", 0.0278, 0.6605, 0.9738], ["O", 0.8289, 0.7499, 0.4282], ["Sn", 0.1213, 0.4099, 0.7235], ["Zr", 0.7308, 0.4885, 0.3944], ["O", 0.27, 0.7585, 0.5007], ["O", 0.2425, 0.801, 0.073], ["O", 0.4055, 0.2956, 0.3487], ["Sn", 0.546, 0.5599, 0.7282], ["Sn", 0.2395, 0.6078, 0.5755], ["O", 0.362, 0.246, 0.8921], ["O", 0.0875, 0.8677, 0.8561], ["Sn", 0.7629, 0.1409, 0.8279], ["O", 0.3089, 0.813, 0.7975], ["O", 0.0274, 0.8335, 0.5294], ["Sn", 0.9561, 0.3435, 0.9518], ["Sn", 0.2777, 0.9336, 0.2092], ["O", 0.2712, 0.4417, 0.6169], ["Sn", 0.6407, 0.9658, 0.5438], ["Sn", 0.4125, 0.3778, 0.5165], ["Sn", 0.6474, 0.2635, 0.0968], ["O", 0.9208, 0.4806, 0.3418], ["O", 0.5565, 0.4009, 0.0184], ["O", 0.426, 0.2314, 0.5987], ["O", 0.1617, 0.5968, 0.7459], ["Sn", 0.7971, 0.1285, 0.3676], ["O", 0.7204, 0.5325, 0.773], ["O", 0.1386, 0.3602, 0.8963], ["Sn", 0.2775, 0.4113, 0.2648], ["O", 0.4703, 0.1959, 0.1286], ["O", 0.9566, 0.1698, 0.4917], ["O", 0.3378, 0.5175, 0.4167], ["O", 0.9154, 0.4831, 0.06], ["Sn", 0.4912, 0.8551, 0.7533], ["O", 0.4146, 0.0293, 0.7824], ["O", 0.8019, 0.5561, 0.555], ["O", 0.5991, 0.1541, 0.9357], ["O", 0.3559, 0.7735, 0.2879], ["O", 0.5827, 0.6158, 0.3536], ["O", 0.1332, 0.3092, 0.3274], ["O", 0.2898, 0.0298, 0.9803], ["Zr", 0.6049, 0.5363, 0.1405], ["O", 0.7709, 0.5971, 0.2361], ["O", 0.7815, 0.3341, 0.4772], ["O", 0.674, 0.1408, 0.224], ["O", 0.2971, 0.5849, 0.9705], ["O", 0.9166, 0.719, 0.7381], ["O", 0.9092, 0.241, 0.7726]]}, "run_times": ["r²SCAN and HSE06 on the channel's crystal in our DFT code (8 atoms): 8 s on 16 vCPUs (Intel Xeon).", "melt, quench and vibrations of the glass with PET-MAD, 6 runs (105 atoms): 1,659 to 2,196 s each on 4 vCPUs (AMD EPYC).", "r²SCAN relaxation of the glass in our DFT code, 6 runs (105 atoms): 96 to 334 s each on 16 vCPUs (AMD EPYC, Intel Xeon).", "levels of the glass in our DFT code, once with HSE06 and twice with dielectric-dependent PBE0, 6 runs (105 atoms): 301 to 720 s each on 16 vCPUs (AMD EPYC, Intel Xeon).", "melt and quench of the insulator on the channel with PET-MAD, 10 runs (285 atoms): 817 to 1,565 s each on 16 vCPUs (AMD EPYC, Intel Xeon).", "r²SCAN relaxation of the stack in our DFT code, 10 runs (381 atoms): 225 to 1,182 s each on 16 vCPUs (Intel Xeon)."]}